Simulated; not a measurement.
{"formula": "Co6Al5Si", "space_group": "Cmmm", "property": "relaxed structure and formation energy", "method": {"name": "r²SCAN", "program": "dft", "known_error": "On magnetic metals in our tests, it missed measured formation enthalpies by 0.08 eV per atom and volumes by 2% on average. Its competing phases and elements may have used one too. Put on one zero, their energies agreed within 0.13 meV per atom in nine of ten, but about one magnetic run in fifty ended in another state."}, "notes": ["A learned potential took the relaxation's first steps, and DFT finished it. No distortion of lower symmetry was looked for, except any that an order of spins or orbitals brings, so the crystal may be unstable against one.", "The hull is built from a list of measured and predicted phases of these elements, in the same method. Most of those were relaxed by a learned potential and then loosely by DFT, which in a few left the potential's cell as it was.", "In our tests the cohesive energies of 22 transition metals missed by 0.4 eV per atom on average, and a compound carries its elements' errors in proportion.", "The states at the Fermi level are averaged over about 0.1 eV.", "A label such as Co1 counts that element's sites, in the structure's order.", "The formation energy is relative to ferromagnetic fcc Co (lower in r²SCAN than its usual form), fcc Al and diamond Si.", "Our list of phases has no other structure of this formula, so none was compared.", "r²SCAN puts the magnetic metals Cr, Fe and Co too low in energy beside many of their compounds, so one that has been made can seem unstable, most of all where that element is among its competing phases. In our tests, the formation energies of CoSb, Co₂P, Zr₂Co, HfCo₂, FeGe, FeSi and Cr₃Si lay about 0.1 to 0.2 eV per atom above measured ones, but those of Pt's alloys with Cr or Fe (CrPt₃, FePt, FePt₃ and Fe₃Pt) lay about as far below.", "r²SCAN can give a metal moments that are too large, or that the real one lacks, and can choose the wrong order."], "values": {"formation_energy_eV_per_atom": -0.538, "energy_above_hull_meV_per_atom": 0, "cohesive_energy_eV_per_atom": 4.79, "band_gap_eV": 0.0, "states_at_fermi_level_per_eV_per_atom": 0.23, "unenhanced_sommerfeld_coefficient_mJ_per_K2_per_mol_of_atoms": 0.53, "density_g_per_cm3": 6.39, "volume_Å3_per_atom": 11.2, "magnetic_order": "antiferromagnetic", "kind_of_order_is_decided_in_this_method": true, "net_moment_μB_per_formula_unit": 0.0, "dimensions_of_bonding": 3, "is_polar": false, "nearest_neighbours_Å": {"Co–Si": 2.39, "Co–Al": 2.42}, "neighbours": {"Co1": "2 Si at 2.41 Å, 6 Al (2 at 2.44, 2 at 2.47 and 2 at 2.48 Å) and 6 Co (1 at 2.67, 4 at 2.81 and 1 at 2.88 Å)", "Co2": "1 Si at 2.39 Å, 7 Al at 2.42 to 2.49 Å and 4 Co (1 at 2.73, 2 at 2.81 and 1 at 2.82 Å)", "Al1": "8 Co (4 at 2.42 and 4 at 2.47 Å), 2 Si at 2.77 Å and 4 Al at 2.85 Å", "Al2": "8 Co (4 at 2.45, 2 at 2.48 and 2 at 2.49 Å) and 6 Al (2 at 2.77, 2 at 2.83 and 2 at 2.85 Å)", "Al3": "8 Co (4 at 2.43 and 4 at 2.44 Å) and 4 Al (2 at 2.77 and 2 at 2.80 Å)", "Si": "8 Co (4 at 2.39 and 4 at 2.41 Å) and 2 Al at 2.77 Å"}, "lowest_mixture_of_other_formulas": [{"formula": "CoAl", "space_group": "Pm-3m", "share_of_atoms": 0.667, "formation_energy_eV_per_atom": -0.537, "structure_is_from": "the Materials Project"}, {"formula": "Co2AlSi", "space_group": "Fm-3m", "share_of_atoms": 0.333, "formation_energy_eV_per_atom": -0.517, "structure_is_by_analogy": true}], "energy_above_that_mixture_meV_per_atom": -7}, "structure": {"cell": {"a": 4.016, "b": 12.056, "c": 5.549}, "sites": [["Co", "4k", 0, 0, 0.2591], ["Co", "8n", 0, 0.3372, 0.2541], ["Al", "2b", 0.5, 0, 0], ["Al", "4i", 0, 0.1672, 0], ["Al", "4j", 0, 0.169, 0.5], ["Si", "2c", 0.5, 0, 0.5]], "relaxed_in": "r²SCAN", "before_relaxation": {"source": "a calculated one from the Alexandria database", "space_group": "Cmmm", "cell": {"a": 4.019, "b": 12.073, "c": 5.661}, "sites": [["Co", "4k", 0, 0, 0.2597], ["Co", "8n", 0, 0.3375, 0.2541], ["Al", "2b", 0.5, 0, 0], ["Al", "4i", 0, 0.1672, 0], ["Al", "4j", 0, 0.1692, 0.5], ["Si", "2c", 0.5, 0, 0.5]]}}, "notes_on_the_results": {"notes": ["The relaxed crystal is itself among the listed phases, one from Alexandria."]}, "run_times": {"relaxation_and_ground_state": ["The learned potential PET-OMat, first guess at the structure, which DFT may not use (12 atoms): 7 s on 4 vCPUs (AMD EPYC).", "r²SCAN single point, 24 runs: from 8 s (12 atoms, 72 k-points, spin-polarised) to 2.3 min (24 atoms, 400 k-points, spin-polarised) on 4 vCPUs, summing to 18 min.", "r²SCAN single point, 2 runs (24 atoms, 160 k-points, spin-polarised, light settings): 11 to 12 s each on 16 vCPUs (AMD EPYC).", "r²SCAN relaxation, 2 runs (spin-polarised): 21 s (12 atoms, 320 k-points, 7 steps) and 30 s (24 atoms, 150 k-points, 5 steps) on 16 vCPUs (Intel Xeon).", "r²SCAN relaxation, 5 runs (12 atoms, spin-polarised): from 40 s (320 k-points, 5 steps) to 98 s (800 k-points, 4 steps) on 4 vCPUs, summing to 5.4 min.", "r²SCAN relaxation (24 atoms, 400 k-points, spin-polarised, 4 steps): 5 s on one H100 GPU.", "r²SCAN single point, 12 runs (spin-polarised, light settings): from 37 s (24 atoms, 160 k-points) to 20 min (12 atoms, 320 k-points) on 4 vCPUs, summing to 44 min.", "r²SCAN single point, 3 runs (12 atoms, 320 k-points, spin-polarised, light settings): 16 to 59 s each on 16 vCPUs, summing to 1.9 min.", "r²SCAN single point, 2 runs (24 atoms, spin-polarised, light settings): 63 s (160 k-points) and 88 s (210 k-points) on one H100 GPU.", "r²SCAN single point, with its SCF unconverged (24 atoms, 210 k-points, spin-polarised, light settings): 4.4 min on 4 vCPUs (AMD EPYC 9R45).", "r²SCAN single point with band energies (12 atoms, 648 k-points, bands at 261 k-points, spin-polarised): 79 s on 4 vCPUs (AMD EPYC).", "Together these used 5.7 vCPU-hours and 2.6 min of an H100."]}}